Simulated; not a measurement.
{"formula": "TlCoMnCl6", "space_group": "P1", "property": "effective masses", "method": {"name": "r²SCAN+U+rVV10 without spin–orbit coupling or phonons, as the bare bands' conductivity masses, averaged over each edge's carriers at 300 K", "program": "The DFT code and BoltzTraP2 26.3.1", "known_error": "We have no test on magnets, whose masses depend strongly on the functional and the U."}, "notes": ["A carrier's mass is the harmonic mean over directions.", "The distance to the next band is the least at one k-point, among the states within 0.1 eV of the edge.", "A density-of-states mass is that of one band with both spins which would hold as many carriers.", "The moments are held in their order, which a real crystal may have lost at 300 K. Another order, even of nearly the same energy, can halve or double a heavy mass.", "These masses can depend strongly on the U, and with the same U two codes differed by a quarter in one of our tests. Real carriers in such a crystal may hop as small polarons, which are left out.", "Coordinates of k are in the reciprocal axes of the conventional cell.", "The remaining notes are on the crystal's structure and ground state.", "In our tests on five chlorides and bromides, the gap in r²SCAN with a U was up to 1.5 eV too narrow.", "r²SCAN+U+rVV10 can choose the wrong magnetic order, or give one to a crystal that really has none."], "caution": "Some of these results are doubtful; see the notes after them.", "values": {"electron_mass_mₑ": 2.1, "electron_masses_by_direction_mₑ": {"at 4° from [111]": 0.87, "at 15° from [1−10]": 5.4, "at 16° from [11−1]": 8.2}, "electron_density_of_states_mass_mₑ": 2.5, "effective_density_of_conduction_states_at_300_K_per_cm3": 9.8e+19, "conduction_bottom_at": "near k = (−0.29, 0.23, 0.06)", "distance_to_the_next_conduction_band_of_its_spin_eV": 2.35, "distance_to_the_conduction_bottom_of_the_other_spin_eV": 2.82, "hole_mass_mₑ": 1.1, "hole_masses_by_direction_mₑ": {"at 20° from c": 0.76, "at 9° from b": 1.2, "at 18° from the normal to the bc plane": 1.5}, "hole_density_of_states_mass_mₑ": 1.6, "effective_density_of_valence_states_at_300_K_per_cm3": 5e+19, "valence_top_at": "near k = (0.13, 0.12, −0.48)", "distance_to_the_next_valence_band_of_its_spin_eV": 0.3, "distance_to_the_valence_top_of_the_other_spin_eV": 0.01}, "structure": {"cell": {"a": 6.229, "b": 6.237, "c": 6.838, "alpha": 90.57, "beta": 91.43, "gamma": 117.88}, "sites": [["Tl", "1a", 0, 0, 0], ["Co", "1a", 0.3311, 0.6817, 0.4998], ["Mn", "1a", 0.6691, 0.3354, 0.5027], ["Cl", "1a", 0.0042, 0.6257, 0.2833], ["Cl", "1a", 0.3701, 0.9946, 0.7202], ["Cl", "1a", 0.3781, 0.365, 0.3029], ["Cl", "1a", 0.6319, 0.6199, 0.7044], ["Cl", "1a", 0.6383, 0.0039, 0.3122], ["Cl", "1a", 0.9971, 0.3699, 0.6948]], "relaxed_in": "r²SCAN+U+rVV10 (U = 2.3 eV on Co and 1.7 eV on Mn)", "starting_structure": "a calculated one from the Alexandria database"}, "ground_state": {"method": "r²SCAN+U+rVV10", "program": "dft", "energy_above_hull_meV_per_atom": 77, "magnetic_order": "ferrimagnetic", "kind_of_order_is_decided_in_this_method": false}, "notes_on_the_results": {"notes": ["HSE06 puts the valence top near k = (0.33, 0.32, −0.18), so the holes' masses may differ from these.", "The gap of these bands, 0.32 eV, is well under HSE06's, 1.08, but HSE06 can overstate the gaps of such compounds, so either may be the nearer.", "The real crystal may be a metal, without these band edges.", "The remaining notes are on the crystal's structure and ground state.", "The crystal's structure is within 0.1 Å of space group C2.", "The magnetic order is undecided, since the lowest states are too close to rank with confidence.", "The gap depends on the order: in r²SCAN+U+rVV10 and on the same k-points, another state, with opposed spins and no net moment, has a gap that is 0.17 eV wider."]}, "run_times": {"this_property": ["r²SCAN+U+rVV10 single point with band energies, 6 runs (9 atoms, 192 k-points, spin-polarised): from 35 s (bands at 2 k-points) to 77 s (bands at 320 k-points) on 16 vCPUs (Intel Xeon), summing to 5.8 min.", "BoltzTraP2, band interpolation and Boltzmann transport (9 atoms, 4 bands, 634 irreducible k-points): 9 s on 4 vCPUs (AMD EPYC).", "Together these used 94 vCPU-minutes."]}}